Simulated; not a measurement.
{"formula": "LaCu2AlS4", "space_group": "I222", "property": "relaxed structure and formation energy", "method": {"name": "r²SCAN", "program": "dft", "known_error": "On compounds other than oxides and halides in our tests, it missed measured formation enthalpies by 0.06 eV per atom and volumes by 1.6% on average. Its competing phases and elements may have used any of our builds. Put on one zero, their energies agreed within 0.13 meV per atom in nine of ten, but about one magnetic run in fifty ended in another state."}, "notes": ["A learned potential took the relaxation's first steps, and DFT finished it. No distortion of lower symmetry was looked for, except any that an order of spins or orbitals brings, so the crystal may be unstable against one.", "The hull is built from a list of measured and predicted phases of these elements, in the same method. Most of those were relaxed by a learned potential and then loosely by DFT, which in a few left the potential's cell as it was.", "In our tests the cohesive energies of 22 transition metals missed by 0.4 eV per atom on average, and a compound carries its elements' errors in proportion.", "Our list of phases has no other structure of this formula, so none was compared.", "r²SCAN puts Cu's and Ag's filled d levels too high, so such a compound's gap is typically 0.6 to 1.1 eV too narrow, and can close."], "caution": "Some of these results are doubtful; see the notes after them.", "values": {"formation_energy_eV_per_atom": -1.261, "energy_above_hull_meV_per_atom": 78, "cohesive_energy_eV_per_atom": 4.65, "band_gap_eV": 0.63, "gap_is_direct": false, "least_direct_gap_eV": 0.83, "density_g_per_cm3": 4.44, "volume_Å3_per_atom": 19.68, "magnetic_order": "none", "dimensions_of_bonding": 3, "is_polar": false, "nearest_neighbours_Å": {"Cu–S": 2.24, "Al–S": 2.25, "La–S": 3.04}, "neighbours": {"La": "8 S (4 at 3.04 and 4 at 3.07 Å) [LaS₈ triangular dodecahedron]", "Cu": "4 S (2 at 2.24 and 2 at 2.67 Å, the nearest two 176° apart) and 1 Cu at 2.73 Å [CuS₄, with angles of 89, 93, 132 and 176°]", "Al": "4 S at 2.25 Å [AlS₄ tetrahedron]", "S": "2 Cu at 2.24 and 2.67 Å, 1 Al at 2.25 Å and 2 La at 3.04 and 3.07 Å"}, "shortest_distances_of_other_pairs_Å": {"Cu–Al": 3.44, "La–Cu": 3.59, "La–Al": 3.75}, "lowest_mixture_of_other_formulas": [{"formula": "CuAlS2", "space_group": "I-42d", "share_of_atoms": 0.5, "formation_energy_eV_per_atom": -0.971, "structure_is_from": "the Materials Project"}, {"formula": "LaCuS2", "space_group": "Pnma", "share_of_atoms": 0.5, "formation_energy_eV_per_atom": -1.706, "structure_is_from": "our own calculations"}], "energy_above_that_mixture_meV_per_atom": 78}, "structure": {"cell": {"a": 6.307, "b": 6.649, "c": 7.507}, "sites": [["La", "2a", 0, 0, 0], ["Cu", "4j", 0, 0.5, 0.1818], ["Al", "2c", 0, 0, 0.5], ["S", "8k", 0.2088, 0.1925, 0.3276]], "relaxed_in": "r²SCAN", "before_relaxation": {"source": "a calculated one from the Alexandria database", "space_group": "I222", "cell": {"a": 6.37, "b": 6.562, "c": 7.48}, "sites": [["La", "2a", 0, 0, 0], ["Cu", "4j", 0, 0.5, 0.1817], ["Al", "2c", 0, 0, 0.5], ["S", "8k", 0.2068, 0.1971, 0.3259]]}}, "notes_on_the_results": {"notes": ["With a gap as narrow as this crystal's, r²SCAN can put the wrong valley lowest, as it does in Ge.", "Through its 8 S, La shares edges with 8 Cu and 2 Al, and corners with 8 La and 4 Al. Through its 4 S, Cu shares edges with 4 La, and corners with 4 Cu (Cu–S–Cu 146°) and 4 Al. Through its 4 S, Al shares edges with 2 La, and corners with 4 La and 8 Cu.", "The formation energy is relative to double hcp La, fcc Cu, fcc Al and orthorhombic S₈.", "No moments survive from a start with parallel spins.", "The band gap is indirect, from the zone-boundary point k = (0, 0, 1) to a point near k = (0.47, 0, 0). The least direct gap lies at the zone-boundary point k = (0, 0, 1). Here k is in the reciprocal axes of the conventional cell."]}, "run_times": {"relaxation_and_ground_state": ["The learned potential PET-MAD, first guess at the structure, which DFT may not use (8 atoms): 14 s on 4 vCPUs (AMD EPYC).", "r²SCAN single point, 2 runs (8 atoms): 12 s (4×4×4 k-mesh, spin-polarised) and 13 s (256 k-points) on 4 vCPUs (AMD EPYC).", "r²SCAN relaxation (8 atoms, 5×5×5 k-mesh, 6 steps): 16 s on 4 vCPUs (AMD EPYC).", "r²SCAN single point with band energies, 3 runs (8 atoms, 144 k-points): from 12 s (bands at 27 k-points) to 25 s (bands at 154 k-points) on 4 vCPUs (AMD EPYC), summing to 52 s.", "Together these used 7.1 vCPU-minutes."]}}